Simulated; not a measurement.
{"formula": "VO2", "space_group": "C2/m", "property": "band gap", "method": {"name": "HSE06, without phonons or spin–orbit coupling", "program": "dft", "known_error": "In our tests on seven magnetic oxides of Ti or V, HSE06's gap was 0.9 to 2.2 eV wider than the measured one."}, "notes": ["The least direct gap is taken within one spin.", "HSE06's band edges were sought on its k-mesh, at points where the ground state's bands lie at or near their edges, and where its own levels pointed to a narrower gap. So a place that symmetry doesn't fix is usually taken from those bands, and is only rough.", "HSE06 can hold up moments and open a false gap in a compound that is really a metal, as many with one d electron or a mixed valence are.", "Coordinates of k are in the reciprocal axes of the conventional cell.", "The remaining notes are on the crystal's structure and ground state.", "A crystal with this formula and space group has been made, but this one began from another, predicted structure, and needn't have the same arrangement of atoms.", "r²SCAN+U can choose the wrong magnetic order, or give one to a crystal that really has none.", "A U can give moments to a compound with one d electron that really has none, as it does the metal SrVO₃, and VO₂, whose ions really pair."], "caution": "The crystal's structure or ground state is in some doubt; see the notes after the results.", "values": {"band_gap_eV": 2.01, "gap_type": "indirect", "valence_top_at": "zone-boundary point k = (1, 0, −0.5)", "conduction_bottom_at": "near k = (1, 0.11, 0)", "least_direct_gap_eV": 2.61, "least_direct_gap_at": "near k = (0.69, 0, −0.36)", "sizes_of_the_largest_moments_within_atomic_spheres_μB": {"V": 0.78}}, "measured": ["Measured on VO2 (monoclinic, P21/c): band gap 0.7 eV (low-temperature semiconducting phase).", "Measured on VO2 (phase not stated): band gap 0.67 eV (semiconducting state, below transition).", "Measured on VO2 (phase not stated): optical gap 0.6 eV (semiconducting low-temperature phase, approximate, gradual absorption edge, optical absorption)."], "structure": {"cell": {"a": 10.151, "b": 3.831, "c": 3.633, "beta": 109.94}, "sites": [["V", "4i", 0.1346, 0, 0.3434], ["O", "4i", 0.0869, 0, 0.8354], ["O", "4i", 0.3286, 0, 0.5717]], "relaxed_in": "r²SCAN+U (U = 1 eV on V)", "starting_structure": "a calculated one from the Alexandria database"}, "ground_state": {"method": "r²SCAN+U", "program": "dft", "energy_above_hull_meV_per_atom": 18, "band_gap_eV": 0.53, "magnetic_order": "ferromagnetic"}, "notes_on_the_results": {"notes": ["Both edges belong to the majority spin.", "The remaining notes are on the crystal's structure and ground state.", "The crystal lies 18 meV per atom above another structure of this formula, one from our own calculations in space group P2_1/c.", "Another structure of this formula, a measured one (COD 3000344) in space group P2_1/c, lies 9 meV per atom below the crystal.", "The gap depends on the magnetic order: on the k-points of the final runs in r²SCAN+U, an order with opposed spins at +10.1 meV per V has a gap about 0.5 eV wider than the given order's."]}, "run_times": {"this_property": ["HSE06 single point with band energies (6 atoms, 108 k-points, bands at 12 k-points, spin-polarised): 16 s on 16 vCPUs (AMD EPYC)."]}}